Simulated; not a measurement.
{"formula": "NaCdCrCl6", "space_group": "P-31c", "property": "relaxed structure and formation energy", "method": {"name": "r²SCAN+U+rVV10 (U = 1 eV on Cr)", "program": "dft", "known_error": "On oxides and halides with a U in our tests, it missed measured formation enthalpies by 0.03 eV per atom and volumes by 2% on average. Its competing phases and elements may have used any of our builds. Put on one zero, their energies agreed within 0.13 meV per atom in nine of ten, but about one magnetic run in fifty ended in another state."}, "notes": ["A learned potential took the relaxation's first steps, and DFT finished it. No distortion of lower symmetry was looked for, except any that an order of spins or orbitals brings, so the crystal may be unstable against one.", "The hull is built from a list of measured and predicted phases of these elements, in the same method. Most of those were relaxed by a learned potential and then loosely by DFT, which in a few left the potential's cell as it was.", "The energies of the metals with a U, and of O₂, F₂ and Cl₂, each have a shift that is fitted to measured formation enthalpies.", "The formation energy is relative to bcc Na, hcp Cd, Cr's fitted energy and Cl₂'s fitted energy.", "Our list of phases has no other structure of this formula, so none was compared.", "Its gap is called direct or indirect in the zone of the magnetic cell, which is twice as large as the crystal's primitive cell and folds its bands.", "In our tests on five chlorides and bromides, the gap in r²SCAN with a U was up to 1.5 eV too narrow.", "r²SCAN+U+rVV10 can choose the wrong magnetic order, or give one to a crystal that really has none."], "values": {"formation_energy_eV_per_atom": -1.54, "energy_above_hull_meV_per_atom": 12, "band_gap_eV": 2.87, "gap_is_direct": true, "least_direct_gap_eV": 2.87, "density_g_per_cm3": 3.15, "volume_Å3_per_atom": 23.44, "magnetic_order": "antiferromagnetic", "kind_of_order_is_decided_in_this_method": true, "net_moment_μB_per_formula_unit": 0.0, "dimensions_of_bonding": 3, "is_polar": false, "nearest_neighbours_Å": {"Cr–Cl": 2.36, "Cd–Cl": 2.62, "Na–Cl": 2.79}, "neighbours": {"Na": "6 Cl at 2.79 Å [NaCl₆ octahedron]", "Cd": "6 Cl at 2.62 Å [CdCl₆ octahedron, angles 79 to 95°]", "Cr": "6 Cl at 2.36 Å [CrCl₆ octahedron]", "Cl": "1 Cr at 2.36 Å, 1 Cd at 2.62 Å and 1 Na at 2.79 Å"}, "shortest_distances_of_other_pairs_Å": {"Cd–Cr": 3.71}, "lowest_mixture_of_other_formulas": [{"formula": "CrCl3", "space_group": "R-3", "share_of_atoms": 0.444, "formation_energy_eV_per_atom": -1.428, "structure_is_from": "the Materials Project"}, {"formula": "CdCl2", "space_group": "R-3m", "share_of_atoms": 0.278, "formation_energy_eV_per_atom": -1.354, "structure_is_from": "the Materials Project"}, {"formula": "Na6CdCl8", "space_group": "Fm-3m", "share_of_atoms": 0.278, "formation_energy_eV_per_atom": -1.947, "structure_is_from": "the Materials Project"}], "energy_above_that_mixture_meV_per_atom": 12}, "structure": {"cell": {"a": 6.426, "c": 11.796}, "sites": [["Na", "2b", 0, 0, 0], ["Cd", "2c", "1/3", "2/3", 0.25], ["Cr", "2d", "2/3", "1/3", 0.25], ["Cl", "12i", 0.0306, 0.3727, 0.633]], "relaxed_in": "r²SCAN+U+rVV10 (U = 1 eV on Cr)", "before_relaxation": {"source": "a calculated one from the Alexandria database", "space_group": "P-31c", "cell": {"a": 6.535, "c": 12.249}, "sites": [["Na", "2b", 0, 0, 0], ["Cd", "2c", "1/3", "2/3", 0.25], ["Cr", "2d", "2/3", "1/3", 0.25], ["Cl", "12i", 0.0336, 0.378, 0.637]]}}, "notes_on_the_results": {"notes": ["The lowest orders that were compared lie within 1 meV per magnetic atom of each other, so in this method the crystal would order only below about 10 K, if at all, unless other pairs of spins couple more strongly.", "Through its 6 Cl, Na shares corners with 6 Cd and 6 Cr. Through its 6 Cl, Cd shares edges with 3 Cr, and corners with 6 Na. Through its 6 Cl, Cr shares edges with 3 Cd, and corners with 6 Na.", "Occupations of the d shells' natural orbitals, out of 1 for each spin, with U = 1 eV on Cr: Cr, majority 0.98 × 3, 0.37 × 2 and minority 0.25 × 2, 0.08 × 3."]}, "run_times": {"relaxation_and_ground_state": ["The learned potential PET-OMat, first guess at the structure, which DFT may not use (18 atoms): 10 s on 4 vCPUs (AMD EPYC).", "r²SCAN+U+rVV10 single point, 5 runs (18 atoms): from 14 s (18 k-points, light settings) to 26 s (32 k-points, spin-polarised, light settings) on 4 vCPUs (Intel Xeon), summing to 1.7 min.", "r²SCAN+U+rVV10 single point, 6 runs (spin-polarised): from 11 s (36 atoms, 9 k-points, light settings) to 76 s (36 atoms, 72 k-points) on 16 vCPUs (Intel Xeon), summing to 2.9 min.", "r²SCAN+U+rVV10 relaxation (18 atoms, 32 k-points, spin-polarised, 6 steps): 8 s on 16 vCPUs (AMD EPYC).", "r²SCAN+U+rVV10 single point with band energies, 2 runs (36 atoms, 72 k-points, spin-polarised): 1.9 min (bands at 37 k-points) and 2.6 min (bands at 60 k-points) on 16 vCPUs (Intel Xeon).", "Together these used 2.1 vCPU-hours."]}}